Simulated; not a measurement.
{"formula": "ErRu2P2", "space_group": "I4/mmm", "property": "optical response and colour of a metal", "method": {"name": "r²SCAN", "program": "our DFT code", "known_error": "In our tests on 21 metals, its reflectance near 633 nm missed the measured one by 4 percentage points in the median, but by 19 to 28 in copper, TiN and AuAl₂, and in an earlier test by 38 in VN."}, "notes": ["The spectrum is that of independent particles, without local fields or spin–orbit coupling. The free electrons' damping isn't calculated, but taken as 0.1 eV. The transitions between bands are smeared by 0.1 eV, and their lifetimes, which would smooth peaks and dips, are left out.", "A reflectance is a flat surface's at normal incidence, and the colour is that of its mirror reflection in daylight. They and ε are means over polarisations. The film is free-standing and has that mean ε, and the sunlight is AM1.5G. The sphere is far smaller than the wavelength, and a value for a range is a mean over photon energy.", "The 4f electrons of Er are held in the core, so every transition from or to them is missing.", "The lowest plasmon is taken as the first energy at which ε₁ rises through zero with an ε₂ under 2, or under 5 if that zero is sharp. The strongest peak of energy loss can lie far higher. Over 8 eV ε₁ often grazes zero, so the plasmon can be many eV wide, and another zero could have counted. Its energy hasn't been tested against measurement.", "The remaining notes are on the crystal's structure and ground state.", "Er is calculated as trivalent, with its 4f electrons held in the core, so their moment and levels are left out. Its PAW file is pslibrary's, regenerated with an added f projector that was set by agreement with VASP."], "values": {"unscreened_plasma_energy_of_free_electrons_eV": 4.39, "least_unscreened_plasma_energy_over_polarisations_eV": 3.81, "polarisation_of_plasmon_and_onset": "along c", "lowest_plasmon_eV": 21.06, "interband_onset_eV": null, "reflectance_percent": {"450 nm": 40, "550 nm": 44, "633 nm": 47, "650 nm": 47}, "permittivity_at_633_nm": {"ε1": 4.4, "ε2": 14}, "interband_ε2": {"0.5 eV": 26, "0.75 eV": 22, "1 eV": 23, "1.25 eV": 20, "1.5 eV": 17, "2 eV": 14, "3 eV": 13, "5 eV": 11}, "colour_CIELAB": {"L*": 73, "a*": 1, "b*": 5, "C*": 5}, "sunlight_absorbed_by_an_opaque_piece_percent": 49, "daylight_through_a_10_nm_film_percent": 32, "width_of_hyperbolic_range_eV": 0.0, "absorption_of_a_small_sphere_in_water_um2_per_um3": {"400 to 700 nm": 16, "700 to 1350 nm": 5.8}, "mean_interband_ε2_from_800_to_2500_nm": 22}, "structure": {"cell": {"a": 4.023, "c": 9.444}, "sites": [["Er", "2a", 0, 0, 0], ["Ru", "4d", 0, 0.5, 0.25], ["P", "4e", 0, 0, 0.3757]], "relaxed_in": "r²SCAN", "starting_structure": "a calculated one from the Materials Project"}, "ground_state": {"method": "r²SCAN", "program": "our DFT code", "energy_above_hull_meV_per_atom": 0, "magnetic_order_without_4f_moments": "none"}, "notes_on_the_results": {"notes": ["The free electrons' plasma energy is 4.39 eV (3.8 across c and 5.4 along c). The plasmon is given for light polarised along c, where the crystal conducts best. That polarisation's ε₁ first rises through zero at 2.47 eV, but with an ε₂ of 6.6 that is too damped to count as a plasmon. The lowest zero that is sharp, or has little loss, is the plasmon at 21.06 eV.", "Up to 8 eV, the mean ε₂ of the transitions between bands has local peaks of 13 at 4.7 eV and 10 at 7.4 eV. For light polarised along c, the ε₂ of the transitions between bands is already over 1 at 0.3 eV, the lowest energy that is looked at, so no onset is given. A clear window, in which it stays under 1 just above the plasmon, is looked for only where the plasmon lies under 5 eV.", "At 633 nm, by axis, ε is 8.4 + 16i across c and −3.7 + 11i along c. Depending on the polarisation, it reflects 44% across c and 52% along c, a contrast of 7 points by the unrounded values.", "Between 0.5 and 5 eV, a small sphere of it in water absorbs with its most prominent peak at 4.02 eV, where its cross-section for each volume is 28 μm² per μm³ and ε is 2.0 + 9.0i for the polarisation that absorbs most. By 5 eV that cross-section has risen further, to 38. The sphere's plasmon needs ε₁ near −3.5 and a small ε₂.", "From 0.81 eV to 2.46 eV, ε₁ is negative for one polarisation and positive for another, and that is the widest of several such stretches. But to count as hyperbolic it has to be larger in size than ε₂ in both, and no such range is 0.05 eV wide. Within that stretch it comes nearest at 1.29 eV, where ε is 10 + 19i across c and −24 + 23i along c."]}, "run_times": {"this_property": ["Our DFT code, r²SCAN single point with independent-particle optics (5 atoms, 864 k-points, 39 empty bands): 2.3 min on 4 vCPUs (AMD EPYC)."]}}